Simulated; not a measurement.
{"formula": "RbH2PO3", "space_group": "P2_1/c", "property": "surface energy and band edges", "of": {"face": "(0 1 0)", "termination": "half a plane of H, with O (out of H2O) at 0.45 Å, RbO at 1.47 Å, P at 1.68 Å, O at 1.91 Å, 2 H (out of H2O) at 2.29 Å, O at 2.43 Å, half a plane of H at 2.76 Å and RbO at 3.40 Å beneath it as cut"}, "method": {"name": "r²SCAN on a slab, with HSE06 for the band edges that are marked so", "program": "dft", "known_error": "In our tests on ten faces, ionisation energies were on average 0.4 eV off in HSE06 and 0.8 in r²SCAN, and up to 1.1 and 1.7 too low (MgO), and seven faces' affinities 0.3 and 0.4 eV off on average, and up to 0.9 and 1.2; the surface energy is untested."}, "notes": ["The band edges are the crystal's own, and leave out the face's states in the gap.", "The cut isn't flat, but goes round some atoms.", "The slab is bare and stoichiometric. A learned potential (PET-OMat) chose its cut and starting positions, from which r²SCAN relaxed it, with its middle held. A reconstruction may have been missed.", "The remaining notes are on the crystal's structure and ground state.", "The gap in r²SCAN is typically 20 to 30% too narrow, by our tests."], "caution": "Some of these results are doubtful; see the notes after them.", "structure": {"cell": {"a": 7.547, "b": 8.695, "c": 12.535, "beta": 102.59}, "sites": [["Rb", "4e", 0.0531, 0.0192, 0.2305], ["Rb", "4e", 0.3992, 0.2408, 0.4875], ["H", "4e", 0.1945, 0.5906, 0.0187], ["H", "4e", 0.2676, 0.5916, 0.5487], ["H", "4e", 0.2357, 0.1505, 0.6931], ["H", "4e", 0.3704, 0.6384, 0.2444], ["P", "4e", 0.0719, 0.715, 0.0027], ["P", "4e", 0.4738, 0.5022, 0.2529], ["O", "4e", -0.0008, 0.7368, 0.1036], ["O", "4e", 0.062, 0.1891, 0.604], ["O", "4e", 0.1943, 0.6436, 0.4815], ["O", "4e", 0.3297, 0.1291, 0.7612], ["O", "4e", 0.395, 0.0052, 0.1374], ["O", "4e", 0.4497, 0.5149, 0.847]], "relaxed_in": "r²SCAN", "starting_structure": "a measured one from the Crystallography Open Database", "slab": {"atoms": 168, "thickness_A": 26.1, "surface_cell": {"a": 7.55, "b": 12.53, "gamma": 77.4}}}, "values": {"surface_energy_J_per_m2": 0.26, "ionisation_energy_eV": 6.35, "electron_affinity_eV": -0.73, "ionisation_energy_hse06_eV": 7.16, "electron_affinity_hse06_eV": -0.95, "filled_surface_states_above_valence_top_eV": 0.46, "tensile_surface_stress_averaged_over_directions_N_per_m": 0.1, "outer_atoms_move_out_from_slab_middle_A": {"H": 0.09}}, "ground_state": {"method": "r²SCAN", "program": "dft", "energy_above_hull_meV_per_atom": 4, "magnetic_order": "none"}, "notes_on_the_results": {"notes": ["The slab's lowest empty level lies 1.1 eV below the crystal's conduction band. It isn't counted as a state of the face, since it is bound by under 0.7 eV, if at all, and so probably spreads into the vacuum.", "The gap is wider than any in our tests, so the band edges may be off by more than in those.", "The cut breaks 10.8 Rb–O (2.90 to 3.09 Å) and 4.3 Rb–H (3.35 Å) bonds per nm², besides 2.2 Rb–O (3.35 Å) contacts and 2.2 H···O (1.55 Å) hydrogen bonds, for the two new faces together.", "Another cut of this face gives 0.19 J/m²."]}, "run_times": {"this_property": ["The learned potential PET-OMat, first guess at the structure, which DFT may not use (56 atoms): 30 s on 4 vCPUs (AMD EPYC).", "The learned potential PET-OMat, screening and relaxations of candidate slabs, 4 runs: from 8.2 min (at most 128 atoms, 1 face) to 29 min (at most 128 atoms, 9 faces) on 16 vCPUs (AMD EPYC), summing to 70 min.", "r²SCAN relaxation in a fixed cell, 12 runs (cell with vacuum): from 57 s (112 atoms, 4 k-points, 11 steps) to 3.5 min (168 atoms, 6 k-points, 6 steps) on 16 vCPUs, summing to 23 min.", "r²SCAN single point, 21 runs: from 5 s (56 atoms, 18 k-points) to 99 s (168 atoms, 6 k-points, cell with vacuum) on 16 vCPUs, summing to 15 min.", "r²SCAN single point with band energies, 7 runs: from 6 s (56 atoms, 12 k-points, bands at 1 k-point) to 4.1 min (168 atoms, 6 k-points, bands at 14 k-points, cell with vacuum) on 16 vCPUs, summing to 15 min.", "HSE06 single point with band energies (56 atoms, 12 k-points, bands at 2 k-points): 60 s on 32 vCPUs (Intel Xeon).", "HSE06 single point, 6 runs (112 atoms, 2 k-points, cell with vacuum): 60 s to 2.5 min each on 16 vCPUs, summing to 9.7 min.", "Together these used 36 vCPU-hours.", "These runs were for 6 cuts of its faces together."]}}